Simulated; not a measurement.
{"formula": "Bi2In2Te5", "space_group": "P-3m1", "property": "band gap", "method": {"name": "HSE06, without phonons or spin–orbit coupling, but for the values that name the coupling", "program": "dft", "known_error": "In our tests HSE06 closed several narrow gaps, of up to 0.3 eV, and an optical one of 0.75 eV. A zero can also be false where the real crystal has a lower symmetry."}, "notes": ["The calculation keeps the crystal's symmetry, so it could miss a gap that needs orbitals or charges to order, or atoms to pair."], "values": {"band_gap_eV": 0.0, "band_gap_with_spin_orbit_eV": 0.0}, "structure": {"cell": {"a": 4.334, "c": 17.967}, "sites": [["Bi", "2d", "1/3", "2/3", 0.1151], ["In", "2c", 0, 0, 0.3381], ["Te", "1a", 0, 0, 0], ["Te", "2d", "1/3", "2/3", 0.4174], ["Te", "2d", "1/3", "2/3", 0.7823]], "relaxed_in": "r²SCAN+rVV10", "starting_structure": "a calculated one from the Alexandria database"}, "ground_state": {"method": "r²SCAN+rVV10", "program": "dft", "energy_above_hull_meV_per_atom": 74, "band_gap_eV": 0.0, "band_gap_with_spin_orbit_eV": 0.0, "magnetic_order": "none"}, "notes_on_the_results": {"notes": ["When HSE06 is made self-consistent with spin–orbit coupling, there is still no gap."]}, "run_times": {"this_property": ["HSE06 single point with band energies (9 atoms, 72 k-points, bands at 8 k-points): 1.8 min on 16 vCPUs (AMD EPYC).", "r²SCAN+SOC single point with band energies (9 atoms, 144 k-points, with a search for the band edges over many further k-points): 16 s on 16 vCPUs (AMD EPYC).", "HSE06+SOC single point with band energies (9 atoms, 72 k-points, bands at 5 k-points): 8.9 min on 32 vCPUs (AMD EPYC).", "r²SCAN single point, 2 runs (9 atoms): 6 s (36 k-points) and 17 s (441 k-points) on 4 vCPUs (AMD EPYC).", "r²SCAN single point with band energies (9 atoms, 225 k-points, bands at 111 k-points): 11 s on 16 vCPUs (AMD EPYC).", "Together these used 5.4 vCPU-hours."]}}